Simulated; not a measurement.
{"formula": "ZnO", "space_group": "P6_3mc", "property": "Seebeck coefficient against doping and temperature", "of": {"carriers": "holes"}, "method": {"name": "Boltzmann equation at a constant relaxation time, on r²SCAN's bands with spin–orbit coupling", "program": "The DFT code and BoltzTraP2 26.3.1", "known_error": "In our only tests with gaps over 1 eV in r²SCAN, on three oxides and TiCoSb, whose gaps reach 2.2 eV, it fell short of all 14 measured coefficients, typically by a third. Our checks add no k-points between the lines that a note describes, so a value can occasionally be off by several times what they show, above all where many bands cross near an edge, as in a supercell."}, "notes": ["Each mass is that of one parabolic band with as many holes and the same conductivity or Seebeck coefficient.", "The values without an axis are for grains of all orientations side by side.", "While one sign of carrier conducts, the coefficient depends on how the relaxation time changes with energy, and not on its length. The second set of values has scattering in proportion to the density of states, which in doped crystals missed measurements by more, nearly always falling short, and sometimes had the wrong sign.", "Doping only moves the Fermi level in the static crystal's bands, which is crude at 10²¹ per cm³. Phonon drag and polarons are left out, and whether the crystal can be so doped or so heated isn't calculated.", "The remaining notes are on the crystal's structure and ground state.", "A crystal with this formula and space group has been made, but this one began from another, predicted structure, and needn't have the same arrangement of atoms.", "The gap of an oxide of Zn, Cd, In or tetravalent Sn in r²SCAN is often half the real one."], "caution": "Some of these results are doubtful; see the notes after them.", "structure": {"cell": {"a": 3.226, "c": 10.473}, "sites": [["Zn", "2a", 0, 0, 0], ["Zn", "2b", "1/3", "2/3", 0.2502], ["O", "2a", 0, 0, 0.1887], ["O", "2b", "1/3", "2/3", 0.4385]], "relaxed_in": "r²SCAN", "starting_structure": "a calculated one from the Open Quantum Materials Database"}, "values": {"net_doping_per_cm3": [1e+18, 1e+19, 1e+20, 1e+21], "seebeck_coefficient_microvolt_per_K": {"300 K": [639, 442, 255, 102], "600 K": [746, 548, 351, 168], "900 K": [753, 602, 405, 215]}, "seebeck_coefficient_with_scattering_by_density_of_states_microvolt_per_K": {"300 K": [527, 333, 168, 66], "600 K": [666, 469, 278, 120], "900 K": [-322, 506, 340, 162]}, "seebeck_coefficient_by_axis_microvolt_per_K": {"a": {"300 K": [634, 437, 252, 102], "600 K": [746, 547, 352, 171], "900 K": [759, 605, 408, 219]}, "c": {"300 K": [651, 454, 264, 102], "600 K": [746, 548, 351, 163], "900 K": [738, 595, 398, 206]}}, "conductivity_over_relaxation_time_1e18_per_ohm_m_s": {"300 K": [0.013, 0.13, 1.3, 13], "600 K": [0.013, 0.13, 1.3, 12], "900 K": [0.013, 0.12, 1.2, 12]}, "conductivity_over_relaxation_time_by_axis_1e18_per_ohm_m_s": {"a": {"300 K": [0.014, 0.14, 1.4, 13], "600 K": [0.013, 0.13, 1.3, 13], "900 K": [0.013, 0.13, 1.3, 13]}, "c": {"300 K": [0.011, 0.11, 1.1, 12], "600 K": [0.011, 0.11, 1.1, 11], "900 K": [0.011, 0.1, 1.0, 10]}}, "undoped_seebeck_coefficient_microvolt_per_K": {"600 K": -797, "900 K": -524}, "undoped_seebeck_coefficient_with_scattering_by_density_of_states_microvolt_per_K": {"600 K": -951, "900 K": -621}, "undoped_seebeck_coefficient_by_axis_microvolt_per_K": {"a": {"600 K": -784, "900 K": -513}, "c": {"600 K": -823, "900 K": -547}}, "undoped_conductivity_over_relaxation_time_1e18_per_ohm_m_s": {"600 K": 8.8e-05, "900 K": 0.0071}, "undoped_conductivity_over_relaxation_time_by_axis_1e18_per_ohm_m_s": {"a": {"600 K": 8.9e-05, "900 K": 0.0071}, "c": {"600 K": 8.8e-05, "900 K": 0.0071}}, "undoped_carriers_of_each_sign_per_cm3": {"600 K": 620000000000000.0, "900 K": 5.3e+16}, "fermi_level_below_the_valence_band_top_eV": {"300 K": [-0.11, -0.05, 0.01, 0.12], "600 K": [-0.3, -0.18, -0.06, 0.09], "900 K": [-0.51, -0.33, -0.15, 0.06]}, "conductivity_mass_in_electron_masses": {"300 K": [2.1, 2.2, 2.2, 2.2], "600 K": [2.2, 2.2, 2.2, 2.3], "900 K": [2.3, 2.3, 2.3, 2.4]}, "seebeck_mass_in_electron_masses": {"300 K": [3.1, 3.1, 3.3, 3.7], "600 K": [3.5, 3.5, 3.6, 3.6], "900 K": [3.6, 3.6, 3.6, 3.6]}, "highest_power_factor_over_relaxation_time_1e10_W_per_m_K2_s": {"300 K": 14, "600 K": 35, "900 K": 55}, "doping_at_that_power_factor_per_cm3": {"300 K": 7e+20, "600 K": 1e+21, "900 K": 1e+21}, "seebeck_coefficient_at_that_power_factor_microvolt_per_K": {"300 K": 120, "600 K": 168, "900 K": 215}, "gap_of_these_bands_eV": 1.16}, "ground_state": {"method": "r²SCAN", "program": "dft", "energy_above_hull_meV_per_atom": 0, "magnetic_order": "none"}, "notes_on_the_results": {"notes": ["The undoped crystal's own electrons and holes change the coefficient by 10 μV/K or more up to 10¹⁸ per cm³ at 900 K, and the second set's often at heavier doping and lower temperature too. Those values hang on the gap, and on giving electrons and holes the same relaxation time. r²SCAN usually makes a gap too narrow. HSE06 gives these bands a gap of 2.45 eV.", "The bands have a gap of 1.16 eV, against a gap of 1.18 eV without spin–orbit coupling.", "Within 0.3 eV of their top, the valence bands have maxima at Γ (one valley), at Γ (one valley, 0.04 eV lower), at Γ (one valley, 0.07 eV lower) and at A (one valley, shared by 2 bands, 0.15 eV lower). Valleys with a barrier of under 15 meV between them count as one. Where two bands cross, the interpolation can make the crossing look like a valley.", "The sums count the calculated bands' states within 1.2 eV of the band edges, with BoltzTraP2's limit on the Fermi function's argument (fd._FD_XMAX) set to 60. For the second set, our script finds the mean squared velocity at each energy in bins of 0.005 meV, on up to eight randomly shifted k-meshes.", "BoltzTraP2 interpolated the bands from 195 k-points that symmetry leaves distinct, and misses further points near the edges by about 2 meV. The crystal's lattice planes lie up to 10.5 Å apart, so each k-point near a band edge was put on a line of 16 across the zone, at right angles to those planes. As a check, the sums were repeated with lines of half as many, and with a Fourier series that is smoother from one line to the next, each time with other random shifts. That changes the given tables of Seebeck coefficients and conductivities by 4% or less, with a coefficient's size taken as at least 86 μV/K and at most 500.", "The undoped values hang on the gap, and the coefficient above all on the assumption that electrons and holes have the same relaxation time. At 600 and 900 K they hold only for a perfect crystal, since a real one's defects can outnumber so few carriers. At 300 K so few carriers cross the gap that they aren't given.", "The highest power factor is sought among the dopings of 10¹⁷ to 10²¹ per cm³ that give the coefficient the carriers' own sign, and leave the Fermi level within 0.5 eV of the gap. At 600 and 900 K it is still rising at one of those limits."]}, "run_times": {"this_property": ["r²SCAN+SOC single point with band energies (8 atoms, 147 k-points, bands at 57 k-points): 13 s on 16 vCPUs (AMD EPYC).", "r²SCAN+SOC single point with band energies, 3 runs (8 atoms, 147 k-points): from 14 s (bands at 13 k-points) to 76 s (bands at 117 k-points) on 4 vCPUs, summing to 1.9 min.", "BoltzTraP2, band interpolation and Boltzmann transport, 3 runs (8 atoms, 24 bands): from 20 s (195 irreducible k-points) to 22 s (143 irreducible k-points) on 4 vCPUs (AMD EPYC), summing to 64 s.", "BoltzTraP2, band interpolation and search for valleys (8 atoms, 24 bands, 84 irreducible k-points): 3 s on 4 vCPUs (AMD EPYC).", "Together these used 15 vCPU-minutes."]}}